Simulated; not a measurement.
{"formula": "VAs2", "space_group": "C2/m", "property": "Seebeck coefficient against doping and temperature", "of": {"carriers": "electrons"}, "method": {"name": "Boltzmann equation at a constant relaxation time, on HSE06's bands with spin–orbit coupling, as our own script fitted them to its levels and r²SCAN's", "program": "The DFT code and BoltzTraP2 26.3.1", "known_error": "In our tests on five undoped semimetals at 300 K, it had the wrong sign in two, and missed the measured coefficients by 8 to 79 μV/K, while it gave another, Fe₂VAl, a false gap of about 1 eV. In later tests with the DFT code on ScAs and WSi₂, whose bands overlap by over 1 eV, it had the right signs, and missed their small coefficients by up to 7 μV/K. Our only test on a doped crystal whose bands overlap by over 0.1 eV in r²SCAN was Cu₃SbSe₄, which is really a semiconductor, and there it missed measured coefficients by up to 370 μV/K."}, "notes": ["BoltzTraP2 interpolated the bands from 624 k-points that symmetry leaves distinct, and misses further points near the edges by about 5 meV.", "Each mass is that of one parabolic band with as many electrons and the same conductivity or Seebeck coefficient. Those are of the electrons alone, and count the undoped crystal's own among them.", "The values without an axis are for grains of all orientations side by side. In so low a symmetry the axes are the conductivity's principal ones, which are found anew at each doping and temperature.", "While one sign of carrier conducts, the coefficient depends on how the relaxation time changes with energy, and not on its length. The second set of values has scattering in proportion to the density of states, which in doped crystals missed measurements by more, nearly always falling short, and sometimes had the wrong sign. Among undoped semimetals it had the measured sign in CoSi, NbP, NbAs, TaAs and ScAs, but on r²SCAN's bands not in Fe₂VAl.", "Doping only moves the Fermi level in the static crystal's bands, which is crude at 10²¹ per cm³. Phonon drag and polarons are left out, and whether the crystal can be so doped or so heated isn't calculated."], "caution": "Some of these results are doubtful; see the notes after them.", "structure": {"cell": {"a": 9.031, "b": 3.284, "c": 7.473, "beta": 119.94}, "sites": [["V", "4i", 0.1546, 0, 0.1946], ["As", "4i", 0.1475, 0, 0.5345], ["As", "4i", 0.4038, 0, 0.1039]], "relaxed_in": "r²SCAN", "starting_structure": "a calculated one from the Materials Project"}, "values": {"net_doping_per_cm3": [1e+18, 1e+19, 1e+20, 1e+21], "seebeck_coefficient_microvolt_per_K": {"300 K": [-23, -24, -31, -23], "600 K": [-34, -35, -44, -44], "900 K": [-29, -30, -39, -55]}, "seebeck_coefficient_with_scattering_by_density_of_states_microvolt_per_K": {"300 K": [-13, -13, -13, 2], "600 K": [-26, -26, -27, -3], "900 K": [-27, -27, -27, -7]}, "seebeck_coefficient_by_axis_microvolt_per_K": {"best conducting": {"300 K": [-42, -42, -45, -18], "600 K": [-66, -66, -68, -36], "900 K": [-68, -68, -70, -49]}, "second": {"300 K": [-5, -6, -16, -28], "600 K": [-6, -7, -19, -49], "900 K": [0, -1, -12, -57]}, "third": {"300 K": [32, 31, 13, -44], "600 K": [45, 43, 23, -77], "900 K": [52, 50, 34, -80]}}, "conductivity_over_relaxation_time_1e18_per_ohm_m_s": {"300 K": [25, 25, 27, 62], "600 K": [29, 29, 31, 59], "900 K": [35, 35, 36, 56]}, "conductivity_over_relaxation_time_by_axis_1e18_per_ohm_m_s": {"best conducting": {"300 K": [45, 46, 53, 120], "600 K": [51, 52, 57, 110], "900 K": [59, 59, 63, 100]}, "second": {"300 K": [21, 21, 22, 45], "600 K": [25, 25, 25, 44], "900 K": [30, 30, 30, 43]}, "third": {"300 K": [9.1, 9.0, 8.3, 20], "600 K": [12, 12, 11, 20], "900 K": [16, 16, 16, 21]}}, "undoped_seebeck_coefficient_microvolt_per_K": {"300 K": -23, "600 K": -34, "900 K": -29}, "undoped_seebeck_coefficient_with_scattering_by_density_of_states_microvolt_per_K": {"300 K": -13, "600 K": -26, "900 K": -27}, "undoped_seebeck_coefficient_by_axis_microvolt_per_K": {"best conducting": {"300 K": -42, "600 K": -66, "900 K": -68}, "second": {"300 K": -5, "600 K": -5, "900 K": 0}, "third": {"300 K": 33, "600 K": 45, "900 K": 52}}, "undoped_conductivity_over_relaxation_time_1e18_per_ohm_m_s": {"300 K": 25, "600 K": 29, "900 K": 35}, "undoped_conductivity_over_relaxation_time_by_axis_1e18_per_ohm_m_s": {"best conducting": {"300 K": 45, "600 K": 51, "900 K": 58}, "second": {"300 K": 21, "600 K": 25, "900 K": 30}, "third": {"300 K": 9.1, "600 K": 12, "900 K": 16}}, "undoped_carriers_of_each_sign_per_cm3": {"300 K": 1.5e+20, "600 K": 2.1e+20, "900 K": 3e+20}, "fermi_level_above_the_conduction_band_bottom_eV": {"300 K": [0.2, 0.2, 0.23, 0.4], "600 K": [0.2, 0.2, 0.22, 0.39], "900 K": [0.2, 0.2, 0.22, 0.37]}, "conductivity_mass_in_electron_masses": {"300 K": [0.23, 0.23, 0.25, 0.45], "600 K": [0.28, 0.29, 0.3, 0.49], "900 K": [0.36, 0.36, 0.38, 0.55]}, "seebeck_mass_in_electron_masses": {"300 K": [0.62, 0.63, 0.72, 0.78], "600 K": [0.71, 0.71, 0.75, 0.81], "900 K": [0.77, 0.77, 0.79, 0.82]}, "highest_power_factor_over_relaxation_time_1e10_W_per_m_K2_s": {"300 K": 5.7, "600 K": 14, "900 K": 17}, "doping_at_that_power_factor_per_cm3": {"300 K": 4e+20, "600 K": 6e+20, "900 K": 9e+20}, "seebeck_coefficient_at_that_power_factor_microvolt_per_K": {"300 K": -38, "600 K": -53, "900 K": -57}, "overlap_of_these_bands_eV": 0.32}, "ground_state": {"method": "r²SCAN", "program": "dft", "energy_above_hull_meV_per_atom": 7, "magnetic_order": "none"}, "notes_on_the_results": {"notes": ["The bands are r²SCAN's, corrected by a fit to HSE06's own levels at 90 k-points. Near the edges the fit misses a point that is left out of it by about 23 meV, on average.", "The bands have an overlap of 0.32 eV, against an overlap of 0.23 eV in r²SCAN with spin–orbit coupling. A narrow gap or an overlap can change much with the method, and these results with it. HSE06 was made self-consistent on a thin k-mesh, which can widen a narrow gap by about 0.05 eV.", "Within 0.3 eV of their bottom, the conduction bands have minima at the zone-boundary point k = (0, 0, 0.5) (one valley), at a point near k = (0.97, 0.1, 0.03) (2 valleys, 0.15 eV higher) and at a point near k = (0.99, 0.11, −0.49) (2 valleys, 0.21 eV higher). Here k is in the reciprocal axes of the conventional cell. Near the conduction band's bottom the fit misses one of HSE06's own levels by 34 meV, so a valley there may be only the fit's, and the electrons' masses and coefficients may be well off. Valleys with a barrier of under 15 meV between them count as one.", "If the real crystal has a gap, even HSE06 may leave it too narrow or closed, since the structure was relaxed without one, which can move the bonds that set it.", "The undoped crystal's own electrons and holes change the coefficient by 10 μV/K or more up to 10²⁰ per cm³ at 300 K, up to 10²⁰ at 600 K and up to 10²¹ at 900 K, and the second set's often at heavier doping and lower temperature too. Those values hang on the overlap, and on giving electrons and holes the same relaxation time.", "The undoped values hang on the overlap, and the coefficient above all on the assumption that electrons and holes have the same relaxation time.", "The highest power factor is sought among the dopings of 10¹⁷ to 10²¹ per cm³ that give the coefficient the carriers' own sign, and leave the Fermi level within 0.5 eV of the overlap. At 300, 600 and 900 K its coefficient is under 100 μV/K in size, so the carriers' own conduction of heat would leave a poor thermoelectric."]}, "run_times": {"this_property": ["r²SCAN+SOC single point with band energies, 8 runs (6 atoms, 540 k-points): from 22 s (bands at 18 k-points) to 27 s (bands at 137 k-points) on 16 vCPUs (AMD EPYC), summing to 3.2 min.", "Gaussian-process model of a hybrid's correction to the bands, 5 runs: 2 s each on 4 vCPUs (Intel Xeon), summing to 10 s.", "HSE06+SOC single point with band energies, 4 runs (6 atoms, 50 k-points, light settings): from 4.9 min to 6.5 min (both of those: bands at 17 k-points) on 16 vCPUs (AMD EPYC), summing to 24 min.", "BoltzTraP2, band interpolation and Boltzmann transport (6 atoms, 7 bands, 624 irreducible k-points): 10 s on 4 vCPUs (Intel Xeon).", "BoltzTraP2, band interpolation and search for valleys (6 atoms, 7 bands, 624 irreducible k-points): 8 s on 4 vCPUs (Intel Xeon).", "Together these used 7.3 vCPU-hours."]}}